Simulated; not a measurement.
{"formula": "Fe2CrSe4", "space_group": "P-1", "property": "relaxed structure and formation energy", "method": {"name": "r²SCAN", "program": "dft", "known_error": "On compounds other than oxides and halides in our tests, it missed measured formation enthalpies by 0.06 eV per atom and volumes by 1.6% on average. Its competing phases and elements may have used any of our builds. Put on one zero, their energies agreed within 0.13 meV per atom in nine of ten, but about one magnetic run in fifty ended in another state."}, "notes": ["A learned potential took the relaxation's first steps, and DFT finished it. No distortion of lower symmetry was looked for, except any that an order of spins or orbitals brings, so the crystal may be unstable against one.", "The hull is built from a list of measured and predicted phases of these elements, in the same method. Most of those were relaxed by a learned potential and then loosely by DFT, which in a few left the potential's cell as it was.", "In our tests the cohesive energies of 22 transition metals missed by 0.4 eV per atom on average, and a compound carries its elements' errors in proportion.", "A label such as Se1 counts that element's sites, in the structure's order.", "Its gap is called direct or indirect in the zone of the magnetic cell, which is twice as large as the crystal's primitive cell and folds its bands.", "r²SCAN's large moments can open a gap in a chalcogenide or pnictide of Fe, Co or Ni that is really a metal, as FeSe is, though a real gap may also be over twice as wide.", "r²SCAN can choose the wrong magnetic order, or give one to a crystal that really has none."], "structure": {"cell": {"a": 3.724, "b": 6.323, "c": 6.627, "alpha": 65.07, "beta": 77.1, "gamma": 86.34}, "sites": [["Fe", "2i", 0.3548, 0.3287, 0.4554], ["Cr", "1a", 0, 0, 0], ["Se", "2i", 0.0893, 0.4414, 0.7766], ["Se", "2i", 0.396, 0.0356, 0.2576]], "relaxed_in": "r²SCAN", "before_relaxation": {"source": "a calculated one from the Alexandria database", "space_group": "C2/m", "cell": {"a": 12.729, "b": 3.54, "c": 6.154, "beta": 116.89}, "sites": [["Fe", "4i", 0.257, 0, 0.3076], ["Cr", "2a", 0, 0, 0], ["Se", "4i", 0.114, 0, 0.4585], ["Se", "4i", 0.3595, 0, 0.0184]]}}, "values": {"formation_energy_eV_per_atom": -0.484, "energy_above_hull_meV_per_atom": 90, "cohesive_energy_eV_per_atom": 3.76, "band_gap_eV": 0.06, "gap_is_direct": true, "least_direct_gap_eV": 0.06, "density_g_per_cm3": 5.78, "volume_Å3_per_atom": 19.69, "magnetic_order": "antiferromagnetic", "kind_of_order_is_decided_in_this_method": true, "net_moment_μB_per_formula_unit": 0.0, "dimensions_of_bonding": 3, "is_polar": false, "nearest_neighbours_Å": {"Fe–Se": 2.42, "Cr–Se": 2.55}, "neighbours": {"Fe": "6 Se (5 at 2.42 to 2.66 and 1 at 3.39 Å), 1 Fe at 2.81 Å and 1 Cr at 3.31 Å [FeSe₆ octahedron, uneven bonds, angles 75 to 110°]", "Cr": "6 Se (2 at 2.55, 2 at 2.56 and 2 at 2.57 Å) [CrSe₆ octahedron, angles 87 to 93°]", "Se1": "3 Fe (1 at 2.42, 1 at 2.48 and 1 at 2.50 Å) and 1 Cr at 2.55 Å", "Se2": "2 Cr at 2.56 and 2.57 Å and 3 Fe (1 at 2.57, 1 at 2.66 and 1 at 3.39 Å)"}, "shortest_distances_of_other_pairs_Å": {"Cr–Cr": 3.72}, "lowest_mixture_of_other_formulas": [{"formula": "Fe4Se5", "space_group": "P4/n", "share_of_atoms": 0.643, "formation_energy_eV_per_atom": -0.429, "structure_is_from": "our own calculations"}, {"formula": "Cr2Se3", "space_group": "R-3", "share_of_atoms": 0.357, "formation_energy_eV_per_atom": -0.834, "structure_is_from": "the Materials Project"}], "energy_above_that_mixture_meV_per_atom": 90}, "notes_on_the_results": {"notes": ["The crystal's relaxation began in space group C2/m with 7 atoms in the primitive cell, and didn't keep that symmetry.", "Through its 6 Se, Fe shares a face with 1 Cr, edges with 6 Fe, and corners with 6 Cr. Through its 6 Se, Cr shares faces with 2 Fe, edges with 2 Cr, and corners with 12 Fe.", "The formation energy is relative to ferromagnetic bcc Fe, antiferromagnetic bcc Cr and trigonal Se.", "Another structure of this formula, one from the Materials Project in space group Cm, lies 19 meV per atom below the crystal. That structure has a formation energy of −0.503 eV per atom and 19.4 Å³ per atom, and is listed with 7 atoms in its primitive cell. On its own mesh of k-points, that structure's gap is 0.3 eV in r²SCAN (a full calculation may find another magnetic order, and a gap that differs by about 1 eV)."]}, "run_times": {"relaxation_and_ground_state": ["The learned potential PET-OMat, first guess at the structure, which DFT may not use (7 atoms): 15 s on 4 vCPUs (Intel Xeon).", "r²SCAN single point (7 atoms, 80 k-points, spin-polarised): 11 s on 4 vCPUs (Intel Xeon).", "r²SCAN single point, 24 runs (spin-polarised): from 8 s (7 atoms, 384 k-points, light settings) to 70 s (14 atoms, 200 k-points, light settings) on 16 vCPUs, summing to 9.2 min.", "r²SCAN relaxation, 10 runs (spin-polarised): from 15 s (14 atoms, 80 k-points, 2 steps) to 1.9 min (14 atoms, 150 k-points, 6 steps) on 16 vCPUs (AMD EPYC), summing to 6.3 min.", "r²SCAN single point with band energies, 3 runs (14 atoms, 150 k-points, spin-polarised): from 20 s (bands at 15 k-points) to 52 s (bands at 259 k-points) on 16 vCPUs (AMD EPYC), summing to 99 s.", "Together these used 4.6 vCPU-hours."]}}